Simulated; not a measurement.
{"series": "A free film of β (C2/m) Ga2O3 with (010) faces, at its crystal's own lattice, bare", "what_changes": "the thickness", "about": "These values are gathered from the members' own records, and the series may have further members that aren't given here. A pair of members is compared in the methods that have both. The methods disagree on it if two put it in opposite orders, each by more than any stated margin, and it's otherwise too close to tell if one is within that margin. Signs are counted likewise. A percentage is null where the mean size is within the margin. Agreement between methods doesn't show that they're right.", "quantities": [{"quantity": "the mean surface energy of its two faces, in J/m²", "methods_and_checks": ["Single points, in VASP unless another code is named, on r²SCAN+rVV10 structures that the learned potential PET-MAD searched, at 0 K with static nuclei. One-shot HSE06 is HSE06's energy and levels on r²SCAN+rVV10's orbitals, without self-consistency. r²SCAN+rVV10's bare surface energies, as means over Wulff shapes, against 17 measured on oxides, nearly all by calorimetry on powders: 28% off on average (our mark is 25%), and 7 are too large in size; the changes between them are 79% off (mark 50%), and 37 of 49 go the right way. This missed our marks. The measurements disagree too: monoclinic ZrO2 has 3.45 J/m² by its heat of solution (Radha et al., 2009), and 1.93 by that of adsorbing water (Drazin and Castro, 2015). r²SCAN+rVV10's shifts of the outer atoms, against 18 from diffraction on TiO2, Al2O3, MgO and ZnO: 64% off on average (our mark is 40%), and 12 are too large in size; 16 of 18 have the right sign. This missed our marks. A search with twice the effort, from another seed, found a lower form, by over 0.02 J/m², in 0 of 40 bare films that keep their phase. The largest gain was 0.00 J/m², or 0% of their mean surface energy. The records give the forms so found, but a film with no such start may have missed as much."], "members": [{"member": "3 layers", "note": "It has left its phase, as it was cut. It was cut through a plane of cations, which left at least one face grooved or stepped, with its outer plane only partly filled. Its layers here are equal groups of cations in order of their heights as cut, and one may span two planes."}, {"member": "5 layers", "note": "A film that we count as having left this phase is 0.23 J/m² lower in r²SCAN+rVV10. Any faces with which it leaves its phase are passed over, so its faces needn't be those that it has at other thicknesses. It was cut through a plane of cations, which left at least one face grooved or stepped, with its outer plane only partly filled. Its layers here are equal groups of cations in order of their heights as cut, and one may span two planes. Its faces have since rearranged, and a cation has moved by 1.6 Å. ", "r²SCAN+rVV10": 1.871, "r²SCAN": 1.626, "PBEsol": 1.454, "LDA": 1.695, "one-shot HSE06": 1.435, "PBEsol in Quantum ESPRESSO": 1.467}, {"member": "7 layers", "note": "A film that we count as having left this phase is 0.01 J/m² lower in r²SCAN+rVV10. It narrowly fails our marks itself, but is counted as keeping its phase, since it has a thicker film's faces.", "r²SCAN+rVV10": 1.788, "r²SCAN": 1.536, "PBEsol": 1.37, "LDA": 1.628, "one-shot HSE06": 1.359}, {"member": "9 layers", "r²SCAN+rVV10": 1.783, "r²SCAN": 1.53, "PBEsol": 1.364, "LDA": 1.62, "one-shot HSE06": 1.353}, {"member": "10 layers", "r²SCAN+rVV10": 1.781, "r²SCAN": 1.527, "PBEsol": 1.362, "LDA": 1.618}, {"member": "12 layers", "r²SCAN+rVV10": 1.78, "r²SCAN": 1.527, "PBEsol": 1.361, "LDA": 1.616}], "agreement": {"margin": 0.02, "all methods": {"on_each_member's_sign": {"agree": 5, "disagree": 0}, "on_each_pair's_order": {"agree": 4, "disagree": 0, "too_close_to_tell": 6}}, "r²SCAN against r²SCAN+rVV10": {"on_each_member's_sign": {"agree": 5, "disagree": 0}, "on_each_pair's_order": {"agree": 4, "disagree": 0, "too_close_to_tell": 6}, "mean_difference": -0.251, "mean_absolute_difference_as_percent_of_the_mean_size": 14.0, "mean_absolute_difference_in_changes_between_members_as_percent_of_their_mean_size": 10.1}, "PBEsol against r²SCAN+rVV10": {"on_each_member's_sign": {"agree": 5, "disagree": 0}, "on_each_pair's_order": {"agree": 4, "disagree": 0, "too_close_to_tell": 6}, "mean_difference": -0.418, "mean_absolute_difference_as_percent_of_the_mean_size": 23.2, "mean_absolute_difference_in_changes_between_members_as_percent_of_their_mean_size": 2.6}, "LDA against r²SCAN+rVV10": {"on_each_member's_sign": {"agree": 5, "disagree": 0}, "on_each_pair's_order": {"agree": 4, "disagree": 0, "too_close_to_tell": 6}, "mean_difference": -0.165, "mean_absolute_difference_as_percent_of_the_mean_size": 9.2, "mean_absolute_difference_in_changes_between_members_as_percent_of_their_mean_size": 17.5}, "one-shot HSE06 against r²SCAN+rVV10": {"on_each_member's_sign": {"agree": 3, "disagree": 0}, "on_each_pair's_order": {"agree": 2, "disagree": 0, "too_close_to_tell": 1}, "mean_difference": -0.432, "mean_absolute_difference_as_percent_of_the_mean_size": 23.8, "mean_absolute_difference_in_changes_between_members_as_percent_of_their_mean_size": 8.0}}}, {"quantity": "the film's energy over the compound's usual crystal, in meV per cation", "methods_and_checks": ["Single points, in VASP unless another code is named, on r²SCAN+rVV10 structures that the learned potential PET-MAD searched, at 0 K with static nuclei. One-shot HSE06 is HSE06's energy and levels on r²SCAN+rVV10's orbitals, without self-consistency. r²SCAN+rVV10's bare surface energies, as means over Wulff shapes, against 17 measured on oxides, nearly all by calorimetry on powders: 28% off on average (our mark is 25%), and 7 are too large in size; the changes between them are 79% off (mark 50%), and 37 of 49 go the right way. This missed our marks. The measurements disagree too: monoclinic ZrO2 has 3.45 J/m² by its heat of solution (Radha et al., 2009), and 1.93 by that of adsorbing water (Drazin and Castro, 2015). r²SCAN+rVV10's shifts of the outer atoms, against 18 from diffraction on TiO2, Al2O3, MgO and ZnO: 64% off on average (our mark is 40%), and 12 are too large in size; 16 of 18 have the right sign. This missed our marks. A search with twice the effort, from another seed, found a lower form, by over 0.02 J/m², in 0 of 40 bare films that keep their phase. The largest gain was 0.00 J/m², or 0% of their mean surface energy. The records give the forms so found, but a film with no such start may have missed as much."], "members": [{"member": "3 layers", "note": "It has left its phase, as it was cut. It was cut through a plane of cations, which left at least one face grooved or stepped, with its outer plane only partly filled. Its layers here are equal groups of cations in order of their heights as cut, and one may span two planes.", "r²SCAN+rVV10": 881.7, "r²SCAN": 736.9, "PBEsol": 639.5, "LDA": 780.5, "one-shot HSE06": 621.3}, {"member": "5 layers", "note": "A film that we count as having left this phase is 0.23 J/m² lower in r²SCAN+rVV10. Any faces with which it leaves its phase are passed over, so its faces needn't be those that it has at other thicknesses. It was cut through a plane of cations, which left at least one face grooved or stepped, with its outer plane only partly filled. Its layers here are equal groups of cations in order of their heights as cut, and one may span two planes. Its faces have since rearranged, and a cation has moved by 1.6 Å. ", "r²SCAN+rVV10": 807.3, "r²SCAN": 701.6, "PBEsol": 627.5, "LDA": 731.6, "one-shot HSE06": 619.1}, {"member": "7 layers", "note": "A film that we count as having left this phase is 0.01 J/m² lower in r²SCAN+rVV10. It narrowly fails our marks itself, but is counted as keeping its phase, since it has a thicker film's faces.", "r²SCAN+rVV10": 551.0, "r²SCAN": 473.5, "PBEsol": 422.2, "LDA": 502.0, "one-shot HSE06": 418.9}, {"member": "9 layers", "r²SCAN+rVV10": 427.4, "r²SCAN": 366.8, "PBEsol": 326.9, "LDA": 388.4, "one-shot HSE06": 324.3}, {"member": "10 layers", "r²SCAN+rVV10": 384.2, "r²SCAN": 329.6, "PBEsol": 293.8, "LDA": 349.1}, {"member": "12 layers", "r²SCAN+rVV10": 320.1, "r²SCAN": 274.5, "PBEsol": 244.7, "LDA": 290.6}], "agreement": {"margin": 3.0, "all methods": {"on_each_member's_sign": {"agree": 6, "disagree": 0}, "on_each_pair's_order": {"agree": 14, "disagree": 0, "too_close_to_tell": 1}}, "r²SCAN against r²SCAN+rVV10": {"on_each_member's_sign": {"agree": 6, "disagree": 0}, "on_each_pair's_order": {"agree": 15, "disagree": 0}, "mean_difference": -81.5, "mean_absolute_difference_as_percent_of_the_mean_size": 14.5, "mean_absolute_difference_in_changes_between_members_as_percent_of_their_mean_size": 15.9}, "PBEsol against r²SCAN+rVV10": {"on_each_member's_sign": {"agree": 6, "disagree": 0}, "on_each_pair's_order": {"agree": 15, "disagree": 0}, "mean_difference": -136.0, "mean_absolute_difference_as_percent_of_the_mean_size": 24.2, "mean_absolute_difference_in_changes_between_members_as_percent_of_their_mean_size": 26.9}, "LDA against r²SCAN+rVV10": {"on_each_member's_sign": {"agree": 6, "disagree": 0}, "on_each_pair's_order": {"agree": 15, "disagree": 0}, "mean_difference": -54.9, "mean_absolute_difference_as_percent_of_the_mean_size": 9.8, "mean_absolute_difference_in_changes_between_members_as_percent_of_their_mean_size": 11.7}, "one-shot HSE06 against r²SCAN+rVV10": {"on_each_member's_sign": {"agree": 4, "disagree": 0}, "on_each_pair's_order": {"agree": 5, "disagree": 0, "too_close_to_tell": 1}, "mean_difference": -171.0, "mean_absolute_difference_as_percent_of_the_mean_size": 25.6, "mean_absolute_difference_in_changes_between_members_as_percent_of_their_mean_size": 32.6}}}, {"quantity": "the film's gap, in eV", "methods_and_checks": ["Single points, in VASP unless another code is named, on r²SCAN+rVV10 structures that the learned potential PET-MAD searched, at 0 K with static nuclei. One-shot HSE06 is HSE06's energy and levels on r²SCAN+rVV10's orbitals, without self-consistency. The crystals' ionisation energies in HSE06, one-shot or self-consistent, against 9 from photoemission on oxides and GaN: 7% off on average (our mark is 10%), and 3 are too large in size; the changes between them are 71% off (mark 50%), and 24 of 27 go the right way. This missed our marks. A search with twice the effort, from another seed, found a lower form, by over 0.02 J/m², in 0 of 40 bare films that keep their phase. The largest gain was 0.00 J/m², or 0% of their mean surface energy. The records give the forms so found, but a film with no such start may have missed as much. One-shot gaps are wider than self-consistent ones by 10% in TiO2, 32% in CeO2, and within 5% of them in our other compounds that had both."], "members": [{"member": "3 layers", "note": "It has left its phase, as it was cut. It was cut through a plane of cations, which left at least one face grooved or stepped, with its outer plane only partly filled. Its layers here are equal groups of cations in order of their heights as cut, and one may span two planes.", "r²SCAN+rVV10": 3.14, "one-shot HSE06": 4.3}, {"member": "5 layers", "note": "A film that we count as having left this phase is 0.23 J/m² lower in r²SCAN+rVV10. Any faces with which it leaves its phase are passed over, so its faces needn't be those that it has at other thicknesses. It was cut through a plane of cations, which left at least one face grooved or stepped, with its outer plane only partly filled. Its layers here are equal groups of cations in order of their heights as cut, and one may span two planes. Its faces have since rearranged, and a cation has moved by 1.6 Å. ", "r²SCAN+rVV10": 2.47, "one-shot HSE06": 3.62}, {"member": "7 layers", "note": "A film that we count as having left this phase is 0.01 J/m² lower in r²SCAN+rVV10. It narrowly fails our marks itself, but is counted as keeping its phase, since it has a thicker film's faces.", "r²SCAN+rVV10": 2.02, "one-shot HSE06": 3.19}, {"member": "9 layers", "r²SCAN+rVV10": 2.01, "one-shot HSE06": 3.19}], "agreement": {"margin": 0.05, "one-shot HSE06 against r²SCAN+rVV10": {"on_each_member's_sign": {"agree": 4, "disagree": 0}, "on_each_pair's_order": {"agree": 5, "disagree": 0, "too_close_to_tell": 1}, "mean_difference": 1.17, "mean_absolute_difference_as_percent_of_the_mean_size": 48.3, "mean_absolute_difference_in_changes_between_members_as_percent_of_their_mean_size": 2.6}}}, {"quantity": "the crystal's ionisation energy through the film's faces, as their mean, in eV", "methods_and_checks": ["Single points, in VASP unless another code is named, on r²SCAN+rVV10 structures that the learned potential PET-MAD searched, at 0 K with static nuclei. One-shot HSE06 is HSE06's energy and levels on r²SCAN+rVV10's orbitals, without self-consistency. The crystals' ionisation energies in HSE06, one-shot or self-consistent, against 9 from photoemission on oxides and GaN: 7% off on average (our mark is 10%), and 3 are too large in size; the changes between them are 71% off (mark 50%), and 24 of 27 go the right way. This missed our marks. A search with twice the effort, from another seed, found a lower form, by over 0.02 J/m², in 0 of 40 bare films that keep their phase. The largest gain was 0.00 J/m², or 0% of their mean surface energy. The records give the forms so found, but a film with no such start may have missed as much. One-shot gaps are wider than self-consistent ones by 10% in TiO2, 32% in CeO2, and within 5% of them in our other compounds that had both."], "members": [{"member": "3 layers", "note": "It has left its phase, as it was cut. It was cut through a plane of cations, which left at least one face grooved or stepped, with its outer plane only partly filled. Its layers here are equal groups of cations in order of their heights as cut, and one may span two planes."}, {"member": "5 layers", "note": "A film that we count as having left this phase is 0.23 J/m² lower in r²SCAN+rVV10. Any faces with which it leaves its phase are passed over, so its faces needn't be those that it has at other thicknesses. It was cut through a plane of cations, which left at least one face grooved or stepped, with its outer plane only partly filled. Its layers here are equal groups of cations in order of their heights as cut, and one may span two planes. Its faces have since rearranged, and a cation has moved by 1.6 Å. "}, {"member": "7 layers", "note": "A film that we count as having left this phase is 0.01 J/m² lower in r²SCAN+rVV10. It narrowly fails our marks itself, but is counted as keeping its phase, since it has a thicker film's faces.", "r²SCAN+rVV10": 8.46, "one-shot HSE06": 9.31}, {"member": "9 layers", "r²SCAN+rVV10": 8.4, "one-shot HSE06": 9.25}]}, {"quantity": "the mean surface stress, in N/m", "methods_and_checks": ["Single points, in VASP unless another code is named, on r²SCAN+rVV10 structures that the learned potential PET-MAD searched, at 0 K with static nuclei. One-shot HSE06 is HSE06's energy and levels on r²SCAN+rVV10's orbitals, without self-consistency. It hasn't been checked against measurements. A search with twice the effort, from another seed, found a lower form, by over 0.02 J/m², in 0 of 40 bare films that keep their phase. The largest gain was 0.00 J/m², or 0% of their mean surface energy. The records give the forms so found, but a film with no such start may have missed as much."], "members": [{"member": "3 layers", "note": "It has left its phase, as it was cut. It was cut through a plane of cations, which left at least one face grooved or stepped, with its outer plane only partly filled. Its layers here are equal groups of cations in order of their heights as cut, and one may span two planes."}, {"member": "5 layers", "note": "A film that we count as having left this phase is 0.23 J/m² lower in r²SCAN+rVV10. Any faces with which it leaves its phase are passed over, so its faces needn't be those that it has at other thicknesses. It was cut through a plane of cations, which left at least one face grooved or stepped, with its outer plane only partly filled. Its layers here are equal groups of cations in order of their heights as cut, and one may span two planes. Its faces have since rearranged, and a cation has moved by 1.6 Å. ", "r²SCAN+rVV10": 0.21}, {"member": "7 layers", "note": "A film that we count as having left this phase is 0.01 J/m² lower in r²SCAN+rVV10. It narrowly fails our marks itself, but is counted as keeping its phase, since it has a thicker film's faces.", "r²SCAN+rVV10": 1.19}, {"member": "9 layers", "r²SCAN+rVV10": 1.12}, {"member": "10 layers", "r²SCAN+rVV10": 1.1}, {"member": "12 layers", "r²SCAN+rVV10": 1.07}]}]}